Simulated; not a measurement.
{"formula": "Li2HgS2", "space_group": "C2/m", "property": "electric field gradients and quadrupole couplings", "method": {"name": "r²SCAN", "program": "dft", "known_error": "These runs use's own PAW data, which differ from the ground state's."}, "notes": ["The gradients are for atoms at rest. Vzz is the tensor's principal value of largest size. A coupling is the size of eQVzz/h, for the isotope's tabulated quadrupole moment Q (Stone, IAEA, INDC(NDS)-0833, 2021). A site's number counts its element's sites in the structure's order.", "Spin–orbit coupling is left out, which can move the gradients at and beside Hg. In our tests it moved some heavy elements' by next to nothing, and Bi's in Bi₂Se₃ by over half.", "We haven't compared a gradient at Hg with measurement, so the known error doesn't cover it.", "The remaining notes are on the crystal's structure and ground state.", "The gap in r²SCAN is typically 20 to 30% too narrow, by our tests."], "caution": "The crystal's structure or ground state is in some doubt; see the notes after the results.", "structure": {"cell": {"a": 13.835, "b": 4.331, "c": 9.503, "beta": 127.26}, "sites": [["Li", "4i", 0.0477, 0, 0.1895], ["Li", "4i", 0.3364, 0, 0.0436], ["Hg", "4i", 0.3244, 0, 0.3909], ["S", "4i", 0.1768, 0, 0.0836], ["S", "4i", 0.451, 0, 0.6959]], "relaxed_in": "r²SCAN", "starting_structure": "a calculated one from the Alexandria database"}, "values": {"sites": {"Li1": {"Vzz_1e21_V_per_m2": 0.131, "asymmetry": 0.77, "isotope": "7Li", "quadrupole_coupling_size_MHz": 0.127, "highest_NQR_line_MHz": 0.069}, "Li2": {"Vzz_1e21_V_per_m2": -0.05, "asymmetry": 0.44, "isotope": "7Li", "quadrupole_coupling_size_MHz": 0.049, "highest_NQR_line_MHz": 0.025}, "Hg": {"Vzz_1e21_V_per_m2": -75.0, "asymmetry": 0.1, "Vzz_axis": "towards a neighbouring S", "isotope": "201Hg", "quadrupole_coupling_size_MHz": 702, "highest_NQR_line_MHz": 351}, "S1": {"Vzz_1e21_V_per_m2": 14.7, "asymmetry": 0.1, "isotope": "33S", "quadrupole_coupling_size_MHz": 24.6, "highest_NQR_line_MHz": 12.3}, "S2": {"Vzz_1e21_V_per_m2": 15.6, "asymmetry": 0.05, "isotope": "33S", "quadrupole_coupling_size_MHz": 26.2, "highest_NQR_line_MHz": 13.1}}}, "ground_state": {"method": "r²SCAN", "program": "dft", "energy_above_hull_meV_per_atom": 41, "magnetic_order": "none"}, "notes_on_the_results": {"notes": ["The remaining notes are on the crystal's structure and ground state.", "Learned potentials relaxed some other structures of this formula and put them higher, and DFT didn't calculate them, so one may still be lower."]}, "run_times": {"this_property": ["r²SCAN single point with electric field gradients (10 atoms, 200 k-points): 34 s on 4 vCPUs (Intel Xeon)."]}}